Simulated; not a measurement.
{"formula": "C9H18N2O3S", "space_group": "P2_1", "property": "Bader charges", "method": {"name": "r²SCAN+rVV10, with Bader's analysis of the density", "program": "our DFT code", "known_error": "In our tests on over 100 crystals, our DFT code's and VASP's mean charges of an element differed by 0.01 e in the median, and by about 0.3 e at most, in perchlorates, where our DFT code's match a calculation with all the electrons."}, "notes": ["Sites are numbered by element in the order of the structure's list, and are given only where an element's atoms differ by 0.05 e or more.", "A Bader charge is not an oxidation state: in a salt it's usually smaller, and in an alloy it also counts how the atoms share the space.", "Our own script averages the atoms' charges, and gives any maximum of the density on a bond between two like atoms of a non-metal or metalloid to those atoms.", "The remaining notes are on the crystal's structure and ground state.", "In a crystal of molecules, the gap in r²SCAN+rVV10 was typically 35 to 45% narrower than by G₀W₀ in our tests."], "structure": {"cell": {"a": 5.558, "b": 10.974, "c": 8.56, "beta": 94.21}, "sites": [["C", "2a", 0.026, 0, 0.3543], ["C", "2a", 0.0437, 0.4192, 0.3768], ["C", "2a", 0.0977, 0.2834, 0.1558], ["C", "2a", 0.1609, 0.3711, 0.0257], ["C", "2a", 0.1607, 0.4747, 0.5283], ["C", "2a", 0.3262, 0.6253, 0.1616], ["C", "2a", 0.3716, 0.4013, 0.6025], ["C", "2a", 0.4238, 0.4159, 0.0456], ["C", "2a", 0.4554, 0.5544, 0.0401], ["H", "2a", 0.0353, 0.4479, 0.0247], ["H", "2a", 0.0602, 0.5458, 0.7481], ["H", "2a", 0.0958, 0.7639, 0.8527], ["H", "2a", 0.0984, 0.9131, 0.3173], ["H", "2a", 0.1247, 0.3247, 0.9133], ["H", "2a", 0.1726, 0.0567, 0.4043], ["H", "2a", 0.1345, 0.6022, 0.1557], ["H", "2a", 0.1954, 0.1978, 0.1464], ["H", "2a", 0.3162, 0.2951, 0.3675], ["H", "2a", 0.3087, 0.31, 0.6298], ["H", "2a", 0.337, 0.7229, 0.1365], ["H", "2a", 0.3515, 0.0756, 0.9456], ["H", "2a", 0.3901, 0.5897, 0.9248], ["H", "2a", 0.4031, 0.0602, 0.6631], ["H", "2a", 0.4411, 0.4455, 0.7103], ["H", "2a", 0.5103, 0.3832, 0.1564], ["H", "2a", 0.4722, 0.8766, 0.0455], ["H", "2a", 0.5205, 0.3932, 0.5267], ["O", "2a", 0.0788, 0.7014, 0.4206], ["O", "2a", 0.1497, 0.9587, 0.6837], ["O", "2a", 0.4404, 0.6612, 0.6024], ["N", "2a", 0.1674, 0.3315, 0.3105], ["N", "2a", 0.432, 0.6024, 0.3211], ["S", "2a", 0.2787, 0.6237, 0.4705]], "relaxed_in": "r²SCAN+rVV10", "starting_structure": "a measured one from the Crystallography Open Database"}, "values": {"mean_charges_e": {"C": 0.25, "H": 0.08, "O": -1.34, "N": -1.4, "S": 3.17}, "charges_of_unlike_sites_e": {"C1": -0.02, "C2": 1.55, "C3": 0.38, "C4": 0.01, "C5": -0.07, "C6": 0.36, "C7": -0.04, "C8": 0.01, "C9": 0.03, "H1": 0.0, "H2": 0.02, "H3": 0.04, "H4": 0.05, "H5": 0.01, "H6": 0.06, "H7": 0.04, "H8": 0.03, "H9": 0.48, "H10": 0.07, "H11": 0.01, "H12": 0.01, "H13": 0.01, "H14": 0.52, "H15": 0.03, "H16": 0.04, "H17": -0.01, "H18": 0.03, "O1": -1.38, "O2": -1.26, "O3": -1.39, "N1": -1.3, "N2": -1.5}, "mean_basin_volumes_Å3": {"C": 7.8, "H": 6.0, "O": 16.9, "N": 12.6, "S": 5.3}}, "ground_state": {"method": "r²SCAN+rVV10", "program": "our DFT code", "energy_above_hull_meV_per_atom": 142, "magnetic_order": "none"}, "notes_on_the_results": {"notes": ["The remaining notes are on the crystal's structure and ground state.", "Its volume ends 6% smaller than in the measured structure from which it began. The calculation leaves out thermal and zero-point expansion."]}, "run_times": {"this_property": ["Our DFT code, r²SCAN+rVV10 single point with Bader charges (66 atoms, 84 k-points): 54 s on 16 vCPUs (Intel Xeon)."]}}